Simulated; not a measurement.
{"formula": "Ba19In9N9", "space_group": "C2/m", "property": "relaxed structure and formation energy", "method": {"name": "r²SCAN+rVV10", "program": "dft"}, "notes": ["A learned potential took the relaxation's first steps, and DFT finished it. No distortion of lower symmetry was looked for, except any that an order of spins or orbitals brings, so the crystal may be unstable against one.", "The hull is built from a list of measured and predicted phases of these elements, in the same method. Most of those were relaxed by a learned potential and then loosely by DFT, which in a few left the potential's cell as it was.", "The states at the Fermi level are averaged over about 0.1 eV.", "A label such as Ba1 counts that element's sites, in the structure's order.", "The formation energy is relative to bcc Ba, fcc In and N₂ molecules."], "caution": "Some of these results are doubtful; see the notes after them.", "values": {"formation_energy_eV_per_atom": -0.664, "energy_above_hull_meV_per_atom": 8, "cohesive_energy_eV_per_atom": 3.62, "band_gap_eV": 0.0, "states_at_fermi_level_per_eV_per_atom": 0.31, "unenhanced_sommerfeld_coefficient_mJ_per_K2_per_mol_of_atoms": 0.73, "density_g_per_cm3": 5.53, "volume_Å3_per_atom": 30.57, "magnetic_order": "none", "dimensions_of_bonding": 3, "is_polar": false, "nearest_neighbours_Å": {"Ba–N": 2.45, "In–In": 2.94}, "neighbours": {"Ba1": "2 N at 2.61 Å (91° apart), 1 Ba at 3.66 Å and 2 In at 3.85 Å", "Ba2": "2 N at 2.71 and 2.73 Å (81° apart), 2 Ba at 3.61 Å and 4 In (2 at 3.65 and 2 at 3.83 Å)", "Ba3": "3 N (1 at 2.70, 1 at 2.74 and 1 at 3.14 Å, the nearest two 81° apart), 2 Ba at 3.65 Å and 2 In at 3.69 Å", "Ba4": "2 N at 2.56 and 2.62 Å (84° apart), 6 Ba at 3.56 to 3.85 Å and 4 In (2 at 3.75 and 2 at 3.98 Å)", "Ba5 and Ba6": "2 N at 2.45 to 2.68 Å (85 to 88° apart), 2 Ba at 3.49 to 3.62 Å and 2 In at 3.62 Å", "Ba7": "3 N (1 at 2.61 and 2 at 2.67 Å) [BaN₃, with angles of 93 and 99°]", "Ba8": "5 N (1 at 2.55, 2 at 2.91 and 2 at 3.03 Å) [BaN₅ square pyramid]", "Ba9": "3 N (2 at 2.65 and 1 at 2.77 Å) and 2 In at 3.63 Å [BaN₃, with angles of 95 and 100°]", "Ba10": "3 N (1 at 2.72, 1 at 2.73 and 1 at 2.75 Å), 6 Ba at 3.56 to 3.93 Å and 3 In (1 at 3.88, 1 at 3.92 and 1 at 4.00 Å)", "Ba11": "2 N at 2.61 and 2.66 Å (86° apart), 4 In (1 at 3.65, 1 at 3.81 and 2 at 3.99 Å) and 5 Ba at 3.84 to 3.97 Å", "Ba12": "3 N (1 at 2.71, 1 at 2.72 and 1 at 2.96 Å) [BaN₃, with angles of 77, 78 and 92°]", "Ba13": "3 N (1 at 2.62, 1 at 2.70 and 1 at 2.85 Å), 3 Ba (1 at 3.49, 1 at 3.78 and 1 at 3.79 Å) and 1 In at 3.84 Å", "Ba14": "4 N at 2.63 to 3.03 Å [BaN₄, with angles of 89 to 177°]", "In1": "3 In (2 at 2.95 and 1 at 3.12 Å) and 2 Ba at 3.84 Å", "In2": "3 In (2 at 2.94 and 1 at 3.24 Å) and 2 Ba at 3.81 Å", "In3": "4 In (3 at 3.12 and 1 at 3.24 Å) and 6 Ba (2 at 3.92, 2 at 3.98 and 2 at 3.99 Å)", "In4": "2 In at 2.95 Å (61° apart)", "In5": "4 In (2 at 3.02 and 2 at 3.06 Å)", "In6": "4 In at 2.95 to 3.06 Å and 5 Ba at 3.65 to 3.85 Å", "In7": "4 In at 2.94 to 3.17 Å and 4 Ba (2 at 3.62, 1 at 3.63 and 1 at 3.75 Å)", "N1": "6 Ba (5 at 2.61 to 2.72 and 1 at 3.14 Å) [NBa₆ octahedron, uneven bonds, angles 77 to 105°]", "N2 and N3": "6 Ba at 2.56 to 2.75 Å [NBa₆ octahedron, angles 82 to 102°]", "N4 and N5": "6 Ba at 2.54 to 2.96 Å [NBa₆ octahedron, uneven bonds, angles 74 to 99°]", "N6": "6 Ba (4 at 2.45 to 2.70 and 2 at 3.03 Å) [NBa₆ octahedron, uneven bonds, angles 80 to 95°]", "N7 and N8": "6 Ba at 2.61 to 3.03 Å [NBa₆ octahedron, uneven bonds, angles 84 to 99°]"}, "lowest_mixture_of_other_formulas": [{"formula": "Ba12N7", "space_group": "P2/m", "share_of_atoms": 0.604, "formation_energy_eV_per_atom": -0.672, "structure_is_from": "our own calculations"}, {"formula": "BaIn2", "space_group": "Imma", "share_of_atoms": 0.365, "formation_energy_eV_per_atom": -0.664, "structure_is_from": "the Materials Project"}, {"formula": "BaN2", "space_group": "C2/c", "share_of_atoms": 0.031, "formation_energy_eV_per_atom": -0.758, "structure_is_from": "the Materials Project"}], "energy_above_that_mixture_meV_per_atom": 8}, "measured": ["Measured at an unlisted temperature: a = 57.334 Å, b = 7.910 Å, c = 10.199 Å and β = 97.24° (Yamane et al., Acta Crystallographica E, 2004; COD 2204401). The relaxed volume is 1.4% smaller. In the measured cell, the relaxed fractional coordinates put every atom within 0.18 Å of its measured place.", "Measured: volume 31.00 Å³/atom (293 K, diffraction)."], "structure": {"cell": {"a": 57.218, "b": 7.945, "c": 10.031, "beta": 97.13}, "sites": [["Ba", "4g", 0, 0.2301, 0], ["Ba", "4i", 0.0245, 0, 0.3697], ["Ba", "4i", 0.0595, 0, 0.8624], ["Ba", "4i", 0.1151, 0, 0.3198], ["Ba", "4i", 0.1419, 0, 0.6861], ["Ba", "4i", 0.1724, 0, 0.198], ["Ba", "4i", 0.212, 0, 0.6329], ["Ba", "4i", 0.2484, 0, -0.0002], ["Ba", "4i", 0.2865, 0, 0.3559], ["Ba", "8j", 0.0641, 0.2264, 0.1814], ["Ba", "8j", 0.082, 0.2417, 0.5723], ["Ba", "8j", 0.1184, 0.2251, 0.9542], ["Ba", "8j", 0.1909, 0.2386, 0.938], ["Ba", "8j", 0.232, 0.246, 0.32], ["In", "4i", 0.3332, 0, 0.7881], ["In", "4i", 0.3617, 0, 0.3568], ["In", "4i", 0.3815, 0, 0.6734], ["In", "4i", 0.4448, 0, 0.1418], ["In", "4i", 0.4766, 0, 0.6056], ["In", "8j", 0.0227, 0.3112, 0.66], ["In", "8j", 0.1627, 0.3008, 0.4559], ["N", "4i", 0.0294, 0, 0.104], ["N", "4i", 0.0724, 0, 0.3897], ["N", "4i", 0.0932, 0, 0.0813], ["N", "4i", 0.0983, 0, 0.7339], ["N", "4i", 0.1538, 0, 0.939], ["N", "4i", 0.2104, 0, 0.1083], ["N", "4i", 0.2465, 0, 0.4856], ["N", "8j", 0.2275, 0.245, 0.8045]], "relaxed_in": "r²SCAN+rVV10", "before_relaxation": {"source": "a measured one from the Crystallography Open Database", "space_group": "C2/m", "cell": {"a": 57.334, "b": 7.91, "c": 10.199, "beta": 97.24}, "sites": [["Ba", "4g", 0, 0.2343, 0], ["Ba", "4i", 0.0238, 0, 0.374], ["Ba", "4i", 0.058, 0, 0.8753], ["Ba", "4i", 0.1143, 0, 0.3289], ["Ba", "4i", 0.1407, 0, 0.6907], ["Ba", "4i", 0.1709, 0, 0.204], ["Ba", "4i", 0.2112, 0, 0.6335], ["Ba", "4i", 0.2476, 0, 0.0077], ["Ba", "4i", 0.2865, 0, 0.3555], ["Ba", "8j", 0.0636, 0.2299, 0.1921], ["Ba", "8j", 0.081, 0.2428, 0.5825], ["Ba", "8j", 0.1164, 0.2257, 0.9598], ["Ba", "8j", 0.1884, 0.2388, 0.9459], ["Ba", "8j", 0.2305, 0.2469, 0.3246], ["In", "4i", 0.3339, 0, 0.7801], ["In", "4i", 0.3606, 0, 0.3486], ["In", "4i", 0.3813, 0, 0.6575], ["In", "4i", 0.4442, 0, 0.125], ["In", "4i", 0.4767, 0, 0.5947], ["In", "8j", 0.0229, 0.3124, 0.6721], ["In", "8j", 0.1631, 0.3, 0.462], ["N", "4i", 0.0297, 0, 0.107], ["N", "4i", 0.072, 0, 0.3993], ["N", "4i", 0.0942, 0, 0.0897], ["N", "4i", 0.0976, 0, 0.7465], ["N", "4i", 0.1553, 0, 0.9403], ["N", "4i", 0.2104, 0, 0.1225], ["N", "4i", 0.2463, 0, 0.4898], ["N", "8j", 0.2264, 0.2443, 0.8076]]}}, "notes_on_the_results": {"notes": ["Through its 2 to 5 N, each Ba shares a face with 0 to 1 Ba, edges with 1 to 8 Ba, and corners with 6 to 10 Ba (Ba–N–Ba 86 to 177°). That count leaves out In.", "Learned potentials relaxed some other structures of this formula and put them higher, and DFT didn't calculate them, so one may still be lower. The nearest is in space group P1, and is estimated to lie about 5 meV per atom higher.", "The relaxed crystal is itself among the listed phases, and the Materials Project or the COD lists a sample in its space group.", "No moments survive from a start with parallel spins."], "on_the_method": {"known_error": "On compounds with a large volume per atom in our tests, it missed measured formation enthalpies by 0.06 eV per atom and volumes by 1.7% on average. Its competing phases and elements may have used any of our builds. Put on one zero, their energies agreed within 0.13 meV per atom in nine of ten, but about one magnetic run in fifty ended in another state."}}, "run_times": {"relaxation_and_ground_state": ["The learned potential PET-MAD, first guess at the structure, which DFT may not use (74 atoms): 14 s on 4 vCPUs (AMD EPYC).", "r²SCAN+rVV10 single point, 4 runs (74 atoms): from 39 s (20 k-points, light settings) to 3.4 min (49 k-points) on 16 vCPUs, summing to 6.8 min.", "r²SCAN+rVV10 relaxation (74 atoms, 20 k-points, 8 steps): 3.3 min on 16 vCPUs (Intel Xeon).", "r²SCAN+rVV10 single point with band energies (74 atoms, 25 k-points, bands at 50 k-points): 3.7 min on 16 vCPUs (Intel Xeon).", "Together these used 3.7 vCPU-hours."]}}